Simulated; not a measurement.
{"formula": "Re3As7", "space_group": "Im-3m", "property": "band gap", "method": {"name": "HSE06, without phonons or spin–orbit coupling, but for the values that name the coupling", "program": "dft", "known_error": "In our tests HSE06 closed several narrow gaps, of up to 0.3 eV, and an optical one of 0.75 eV. A zero can also be false where the real crystal has a lower symmetry."}, "values": {"band_gap_eV": 0.0, "band_gap_with_spin_orbit_eV": 0.0}, "structure": {"cell": {"a": 8.794}, "sites": [["Re", "12e", 0.3407, 0, 0], ["As", "12d", 0.25, 0, 0.5], ["As", "16f", 0.1659, 0.1659, 0.1659]], "relaxed_in": "r²SCAN", "starting_structure": "a measured one from the Crystallography Open Database"}, "ground_state": {"method": "r²SCAN", "program": "dft", "energy_above_hull_meV_per_atom": 29, "band_gap_eV": 0.0, "band_gap_with_spin_orbit_eV": 0.0, "magnetic_order": "none"}, "notes_on_the_results": {"notes": ["The bands touch, cross or nearly do, so any gap is under 0.05 eV.", "The band edges aren't followed once the gap has closed, so how far the bands overlap or have crossed is unknown.", "When HSE06 is made self-consistent with spin–orbit coupling, any gap is still under 0.05 eV."]}, "run_times": {"this_property": ["HSE06 single point with band energies, 2 runs (20 atoms, 4×4×4 k-mesh): 82 s (bands at 6 k-points) and 1.8 min (bands at 18 k-points) on 16 vCPUs (AMD EPYC).", "HSE06+SOC single point with band energies, 4 runs (20 atoms, 4×4×4 k-mesh): from 13 min (bands at 8 k-points) to 22 min (bands at 19 k-points) on 16 vCPUs (AMD EPYC), summing to 68 min.", "Together these used 19 vCPU-hours."]}}